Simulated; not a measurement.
{"material": "ZrO2 with Er on 6.25% of the cation sites and compensating vacancies on 1.56% of the O sites, as a (111) film at -2% biaxial strain", "wanted": "its permittivity, stiffness and piezoelectric constants", "series": ["ZrO2 with 2 X on cation sites and 1 anion vacancy, in a cell of 32 formula units, as a (111) film at -2% strain: the element X changes", "Fluorite oxides with 2 Er on cation sites and 1 anion vacancy, in a cell of 32 formula units, as a (111) film at -2% strain: the host changes", "ZrO2 with 2 Er on cation sites and 1 anion vacancy, in a cell of 32 formula units, as a (111) film: the strain changes"], "method": "Plane-wave PAW DFT in our DFT code, at 0 K, in a neutral periodic cell of 32 formula units, Zr30Er2O63, with a smooth cutoff centred at 570 eV (510 in HSE06). Structures were searched with the learned potential PET-MAD, and relaxed on the forces of r²SCAN+rVV10. The cations are in one fixed quasi-random arrangement. Vacancies and guest anions are on the lowest sites that a search of each stress-free phase found. The search for the tetragonal phase leans against forms in which Hf and Zr lose their eighth bond, so such a form can lie lower. The film is a bulk cell with no surfaces, whose plane is held at this strain from the same composition's stress-free polar phase (positive is tensile). It can stretch and shear out of that plane. The other phases are clamped to that plane, each in the lowest of the orientations that fit it best. One that wasn't found may last in an orientation that fits less well. The 4f shell of Er is held in the core. Values in r²SCAN, PBEsol and LDA are each relaxed again in that functional, on its own lattice. Gaps are between the last filled and the first empty level on four k-points that include Γ, after a search for lower electronic states, and HSE06's are on the r²SCAN+rVV10 structures. Optical permittivities and Born charges are by perturbation theory, on k-points that our DFT code refines. The ions' harmonic response, the stiffness and the Berry phases are by finite differences on the k-point (¼, ¼, ¼).", "definitions": "Permittivities are relative and at fixed strain, stiffnesses are at fixed field, and piezoelectric constants are the proper ones. All are those of one domain, with no part from moving walls, hopping defects or a change of phase. Axes 1, 2 and 3 are x, y and z, which lie along or near each cell's a, b and c. In the polar phase a is the long axis, and c points along the polarisation as counted from the fluorite structure. The tetragonal phase has a cell like the fluorite's, and its fourfold axis is that of its largest shift, which is usually a. d33f is along the normal of the film, with the plane across it clamped. A mean is a third of the trace. Stiffnesses are the slopes of the stress in the strained state, and C13 is that of σ3. The effective polar frequency is that at which one vibration with all the Born charges' strength would give the ions' part of the permittivity. The shifts are means along axis 3, for a field or a strain along it, and linearity is tested only there. Coordinations are Hoppe's effective ones.", "known_errors": ["Mean errors of r²SCAN+rVV10 against measurements at room temperature, with marks that were set beforehand: monoclinic and polar fluorites' static permittivity, 17% on 4 values (mark 25%); bulk yttria-stabilised zirconia's static permittivity, 21% on 4 values (mark 20%) and 44% on 1 change with doping, which misses; doped tetragonal and cubic films' static permittivity, 41% on 6 values (mark 25%), which misses; yttria-stabilised zirconia's optical permittivity, 9% on 1 value (mark 10%).", "For HfO2 and its alloys alone, the sizes were off by these amounts: static permittivity −31 to +145% (8 values).", "For ZrO2 and its alloys alone, the sizes were off by these amounts: static permittivity −11 to +27% (6 values); optical permittivity +9% (1 value).", "Laboratories differ by up to about half on these permittivities. Stiffnesses, piezoelectric constants, strained films and uncompensated vacancies weren't checked against measurements.", "Against denser k-meshes, in one or two doped cells, the semilocal permittivities, stiffnesses and e33 moved by 0.2% at most, and the shears' e by under 2%, but the one k-point splits tetragonal HfO2's two equal principal values by up to 6%.", "In 16 polar cells VASP, along our DFT code's patterns of shifts, differed on average by 2.9% in the ions' part of ε33, 3.7% in e33 and 0.6% in C33.", "In 3 doped hafnias, the standard deviation between two or three quasi-random arrangements was 0 to 2% in the monoclinic phase's mean static permittivity, 1 to 5% in the polar one's, 18 to 39% in the tetragonal one's and 7 to 43% in e33.", "In 5 doped zirconias, the standard deviation between two or three quasi-random arrangements was 0 to 1% in the monoclinic phase's mean static permittivity, 1 to 10% in the polar one's, 2 to 7% in the tetragonal one's and 3 to 32% in e33."], "doubts": ["Some of these results are doubtful; see the notes after them."], "phases": {"polar orthorhombic (Pca2₁)": {"mean_static_permittivity": {"r²SCAN+rVV10": 24.3, "r²SCAN": 25.0, "PBEsol": 25.5, "LDA": 24.4}, "static_permittivity_normal_to_the_film": {"r²SCAN+rVV10": 24.8, "r²SCAN": 25.5, "PBEsol": 26.1, "LDA": 24.6}, "static_permittivity_11_22_33": {"r²SCAN+rVV10": [20.2, 24.7, 28.0], "r²SCAN": [20.6, 25.6, 28.7], "PBEsol": [21.3, 26.5, 28.8], "LDA": [20.1, 24.9, 28.2]}, "mean_optical_permittivity": {"r²SCAN+rVV10": 4.98, "r²SCAN": 4.96, "PBEsol": 5.43, "LDA": 5.42}, "e33_C_per_m2": {"r²SCAN+rVV10": -2.04, "r²SCAN": -1.7, "PBEsol": -1.88, "LDA": -2.32}, "e31_C_per_m2": {"r²SCAN+rVV10": -0.78, "r²SCAN": -0.92, "PBEsol": -0.68, "LDA": -0.31}, "e32_C_per_m2": {"r²SCAN+rVV10": -1.99, "r²SCAN": -1.89, "PBEsol": -1.84, "LDA": -1.93}, "e15_C_per_m2": {"r²SCAN+rVV10": -0.07, "r²SCAN": -0.1, "PBEsol": -0.07, "LDA": 0.01}, "e24_C_per_m2": {"r²SCAN+rVV10": 0.78, "r²SCAN": 0.8, "PBEsol": 0.83, "LDA": 0.86}, "d33f_pm_per_V": {"r²SCAN+rVV10": -3.78, "r²SCAN": -3.89, "PBEsol": -3.57, "LDA": -3.36}, "C11_C22_C33_GPa": {"r²SCAN+rVV10": [399, 387, 375], "r²SCAN": [383, 388, 384], "PBEsol": [385, 375, 366], "LDA": [413, 393, 373]}, "C23_C13_C12_GPa": {"r²SCAN+rVV10": [133, 137, 175], "r²SCAN": [135, 130, 165], "PBEsol": [133, 137, 172], "LDA": [140, 156, 193]}, "C44_C55_C66_GPa": {"r²SCAN+rVV10": [83, 84, 119], "r²SCAN": [81, 79, 114], "PBEsol": [77, 79, 113], "LDA": [81, 85, 121]}, "gap_eV": {"r²SCAN+rVV10": 3.69, "r²SCAN": 3.77, "PBEsol": 3.29, "LDA": 3.26, "HSE06": 4.79}, "lattice_constants_A": {"r²SCAN+rVV10": [5.229, 5.042, 5.088], "r²SCAN": [5.244, 5.054, 5.104], "PBEsol": [5.215, 5.032, 5.078], "LDA": [5.171, 4.997, 5.038]}, "what_explains_them_in_r²SCAN+rVV10": {"angles_deg": [88.3, 88.5, 88.6], "volume_per_cation_site_A3": 33.5, "density_g_per_cm3": 6.318, "by_element": {"Er": {"coordination": 6.4, "bond_A": 2.236, "bader_charge_e": 2.19, "mean_born_charge_e": 3.95, "shift_against_O_pm_per_MV_per_cm": 1.23, "shift_against_O_pm_per_percent_of_strain": -2.08}, "Zr": {"coordination": 6.7, "bond_A": 2.13, "bader_charge_e": 2.68, "mean_born_charge_e": 5.34, "shift_against_O_pm_per_MV_per_cm": 0.97, "shift_against_O_pm_per_percent_of_strain": -1.39}, "O": {"coordination": 3.4, "bond_A": 2.134, "bader_charge_e": -1.35, "mean_born_charge_e": -2.67}}, "mean_stress_in_the_plane_GPa": -7.6, "anions'_mean_polar_shift_A": 0.28, "vacancies'_and_guest_anions'_sites": [{"what": "anion vacancy", "bonded_sites": ["Er", "Zr", "Zr"], "nearest_dopant_A": 2.0}], "effective_polar_frequency_per_cm": 308, "ions'_part_of_the_permittivity_33": {"linear": 23.1, "between fields of ±1 MV/cm": 23.2}, "with_the_ions_clamped": {"e33_C_per_m2": 0.62, "C33_GPa": 438}, "ions'_part_of_e33_C_per_m2": {"linear": -2.66, "between strains of ±0.5%": -2.66}}}, "tetragonal (P4₂/nmc)": {"orientation": "It has its fourfold axis at about 55° to the film's normal.", "mean_static_permittivity": {"r²SCAN+rVV10": 36.1, "r²SCAN": 41.1, "PBEsol": 38.0, "LDA": 35.4}, "static_permittivity_normal_to_the_film": {"r²SCAN+rVV10": 43.3, "r²SCAN": 50.9, "PBEsol": 44.7, "LDA": 42.5}, "static_permittivity's_principal_values": {"r²SCAN+rVV10": [20.3, 35.4, 52.5], "r²SCAN": [19.9, 37.8, 65.6], "PBEsol": [21.9, 37.8, 54.3], "LDA": [23.1, 33.1, 50.2]}, "mean_optical_permittivity": {"r²SCAN+rVV10": 5.03, "r²SCAN": 4.98, "PBEsol": 5.48, "LDA": 5.53}, "gap_eV": {"r²SCAN+rVV10": 4.54, "r²SCAN": 4.56, "PBEsol": 4.0, "LDA": 3.88, "HSE06": 5.65}, "lattice_constants_A": {"r²SCAN+rVV10": [5.191, 5.076, 5.086], "r²SCAN": [5.227, 5.094, 5.104], "PBEsol": [5.174, 5.066, 5.075], "LDA": [5.096, 5.019, 5.029]}, "share_of_Hf_and_Zr_with_eight_bonds_of_those_that_vacancies_allow": {"r²SCAN+rVV10": 0.91, "r²SCAN": 0.76, "PBEsol": 0.91, "LDA": 0.99}, "what_explains_them_in_r²SCAN+rVV10": {"angles_deg": [88.0, 88.9, 88.7], "volume_per_cation_site_A3": 33.47, "density_g_per_cm3": 6.324, "by_element": {"Er": {"coordination": 7.7, "bond_A": 2.302, "bader_charge_e": 2.23, "mean_born_charge_e": 3.99, "shift_against_O_pm_per_MV_per_cm": 1.26}, "Zr": {"coordination": 6.7, "bond_A": 2.15, "bader_charge_e": 2.69, "mean_born_charge_e": 5.41, "shift_against_O_pm_per_MV_per_cm": 1.5}, "O": {"coordination": 3.4, "bond_A": 2.158, "bader_charge_e": -1.35, "mean_born_charge_e": -2.7}}, "mean_stress_in_the_plane_GPa": -3.2, "anions'_mean_tetragonal_shift_along_a_b_c_A": [0.22, 0.01, 0.03], "vacancies'_and_guest_anions'_sites": [{"what": "anion vacancy", "bonded_sites": ["Zr", "Zr", "Zr", "Zr"], "nearest_dopant_A": 4.0}], "effective_polar_frequency_per_cm": 244, "ions'_part_of_the_permittivity_33": {"linear": 37.7, "between fields of ±1 MV/cm": 37.9}}}, "monoclinic (P2₁/c)": {"not_found": "It relaxed to a structure nearer to the tetragonal phase. It ended 0.15 Å rms from the pure tetragonal phase, with 0 atoms over 0.7 Å from its sites, and 13% of the way to the polar phase."}}, "changes": {"from": "ZrO2 with Er on 6.25% of the cation sites and compensating vacancies on 1.56% of the O sites, as a (111) film at 0% biaxial strain", "the polar phase's static permittivity normal to the film": {"r²SCAN+rVV10": -0.1, "r²SCAN": -0.2, "PBEsol": -0.1, "LDA": -0.2, "methods_agree_on_the_sign": "too close to tell"}, "the polar phase's e33, in C/m²": {"r²SCAN+rVV10": -0.61, "r²SCAN": -0.49, "PBEsol": -0.58, "LDA": -0.79, "methods_agree_on_the_sign": "yes"}, "the polar phase's d33 with its plane clamped, in pm/V": {"r²SCAN+rVV10": -2.0, "r²SCAN": -2.05, "PBEsol": -2.02, "LDA": -2.2, "methods_agree_on_the_sign": "yes"}, "the tetragonal phase's static permittivity normal to the film, with its fourfold axis at about 55° to the film's normal": {"r²SCAN+rVV10": 3.7, "r²SCAN": 7.5, "PBEsol": 3.4, "LDA": 8.0, "methods_agree_on_the_sign": "yes"}}, "r²SCAN+rVV10_structure_of_the_polar_phase": {"cell_A": [[10.455, 0.136, 0.161], [0.109, 10.083, 0.161], [0.109, 0.136, 10.175]], "fractional_positions": {"Er": "0.9891 0.9973 0.9966; 0.7644 0.4841 0.7412", "Zr": "0.9852 0.9920 0.5016; 0.0166 0.7568 0.7528; 0.0179 0.7584 0.2512; 0.9842 0.4925 0.9996; 0.9865 0.4926 0.4969; 0.0148 0.2571 0.7510; 0.0175 0.2596 0.2520; 0.7643 0.9857 0.7480; 0.7672 0.9929 0.2530; 0.7429 0.7678 0.0177; 0.7352 0.7601 0.4977; 0.7655 0.4897 0.2504; 0.7343 0.2590 0.0021; 0.7343 0.2556 0.4976; 0.4869 0.9938 0.9953; 0.4849 0.9957 0.4964; 0.5005 0.7634 0.7428; 0.5144 0.7585 0.2491; 0.4867 0.4914 0.0035; 0.4871 0.4888 0.5023; 0.5156 0.2560 0.7530; 0.5153 0.2582 0.2513; 0.2595 0.9913 0.7492; 0.2650 0.9901 0.2468; 0.2342 0.7577 0.9995; 0.2321 0.7581 0.4984; 0.2652 0.4864 0.7493; 0.2661 0.4898 0.2513; 0.2327 0.2617 0.0044; 0.2339 0.2577 0.4996", "O": "0.8630 0.8513 0.8753; 0.8823 0.8491 0.6253; 0.8704 0.8554 0.3774; 0.8793 0.8511 0.1321; 0.9223 0.5968 0.8243; 0.8217 0.5912 0.5559; 0.9358 0.5863 0.3117; 0.8129 0.5875 0.0664; 0.8729 0.3456 0.8777; 0.8843 0.3507 0.6208; 0.8676 0.3552 0.3750; 0.8835 0.3570 0.1262; 0.9295 0.0852 0.7988; 0.8114 0.0825 0.5645; 0.9331 0.0900 0.3202; 0.8119 0.0934 0.0771; 0.6192 0.8600 0.8718; 0.6294 0.8909 0.6239; 0.6157 0.8916 0.3734; 0.6326 0.9005 0.1253; 0.5799 0.6463 0.5913; 0.6844 0.6617 0.3187; 0.5719 0.6583 0.0666; 0.6148 0.3902 0.8762; 0.6286 0.3819 0.6203; 0.6178 0.3943 0.3730; 0.6333 0.3931 0.1264; 0.6771 0.1469 0.8294; 0.5644 0.1550 0.5711; 0.6809 0.1591 0.3227; 0.5611 0.1607 0.0697; 0.3640 0.8563 0.8721; 0.3796 0.8550 0.6190; 0.3666 0.8538 0.3716; 0.3877 0.8547 0.1197; 0.4455 0.5894 0.8225; 0.3245 0.5936 0.5747; 0.4349 0.5896 0.3219; 0.3196 0.5909 0.0733; 0.3681 0.3550 0.8751; 0.3828 0.3522 0.6248; 0.3698 0.3558 0.3770; 0.3817 0.3535 0.1263; 0.4332 0.0826 0.8129; 0.3147 0.0885 0.5687; 0.4328 0.0883 0.3169; 0.3184 0.0876 0.0653; 0.1203 0.8859 0.8680; 0.1325 0.8933 0.6220; 0.1167 0.8940 0.3735; 0.1396 0.8885 0.1269; 0.1860 0.6535 0.8212; 0.0691 0.6559 0.5726; 0.1836 0.6571 0.3242; 0.0639 0.6615 0.0671; 0.1174 0.3941 0.8740; 0.1349 0.3934 0.6251; 0.1190 0.3927 0.3739; 0.1343 0.4019 0.1259; 0.1800 0.1561 0.8266; 0.0657 0.1598 0.5669; 0.1868 0.1597 0.3202; 0.0710 0.1698 0.0776"}}, "notes_on_the_results": {"doubts": ["In r²SCAN the tetragonal cell has distorted with the cell's own period, and only 76% of the Hf and Zr that could have eight bonds keep them. That can halve its permittivity. The other methods are in a less distorted form."]}, "run_times": ["one phase's search with PET-MAD, and its r²SCAN+rVV10 relaxations in our DFT code, 6 runs (95 atoms): 466 to 1,562 s each on 8 vCPUs (AMD EPYC).", "one phase's r²SCAN+rVV10 relaxations in our DFT code as a clamped film, with starts and steps from PET-MAD, 3 runs (95 atoms): 141 to 388 s each on 8 vCPUs (AMD EPYC, Intel Xeon).", "r²SCAN+rVV10 relaxations and responses to fields and strains, for 2 phases, in our DFT code (95 atoms): 1,472 s on 16 vCPUs (AMD EPYC).", "the phases relaxed again in r²SCAN, in our DFT code, with steps from PET-MAD (95 atoms): 245 s on 8 vCPUs (AMD EPYC).", "r²SCAN relaxations and responses to fields and strains, for 2 phases, in our DFT code (95 atoms): 1,798 s on 16 vCPUs (Intel Xeon).", "the phases relaxed again in PBEsol, in our DFT code, with steps from PET-MAD (95 atoms): 107 s on 8 vCPUs (AMD EPYC).", "PBEsol relaxations and responses to fields and strains, for 2 phases, in our DFT code (95 atoms): 1,329 s on 16 vCPUs (Intel Xeon).", "the phases relaxed again in LDA, in our DFT code, with steps from PET-MAD (95 atoms): 145 s on 8 vCPUs (AMD EPYC).", "LDA relaxations and responses to fields and strains, for 2 phases, in our DFT code (95 atoms): 867 s on 16 vCPUs (Intel Xeon).", "HSE06 single points in our DFT code, with a search for lower electronic states (95 atoms): 18 s on one H100."]}